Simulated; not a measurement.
{"formula": "Ca2Ag5F12", "space_group": "P-1", "property": "Bader charges", "method": {"name": "r²SCAN, with Bader's analysis of the density", "program": "our DFT code", "known_error": "In our tests on over 100 crystals, our DFT code's and VASP's mean charges of an element differed by 0.01 e in the median, and by about 0.3 e at most, in perchlorates, where our DFT code's match a calculation with all the electrons."}, "notes": ["Sites are numbered by element in the order of the structure's list, and are given only where an element's atoms differ by 0.05 e or more.", "A Bader charge is not an oxidation state: in a salt it's usually smaller, and in an alloy it also counts how the atoms share the space.", "Our own script averages the atoms' charges, and gives any maximum of the density on a bond between two like atoms of a non-metal or metalloid to those atoms.", "The remaining notes are on the crystal's structure and ground state.", "r²SCAN can choose the wrong magnetic order, or give one to a crystal that really has none."], "caution": "The crystal's structure or ground state is in some doubt; see the notes after the results.", "structure": {"cell": {"a": 6.618, "b": 6.934, "c": 7.202, "alpha": 90.57, "beta": 113.52, "gamma": 114.32}, "sites": [["Ag", "1a", 0, 0, 0], ["Ag", "2i", 0.3271, 0.9497, 0.7374], ["Ag", "2i", 0.4389, 0.4347, 0.6868], ["Ca", "2i", 0.0426, 0.6093, 0.2542], ["F", "2i", 0.0597, 0.3425, 0.4608], ["F", "2i", 0.0976, 0.1278, 0.7669], ["F", "2i", 0.1807, 0.4297, 0.1061], ["F", "2i", 0.2619, 0.8816, 0.1085], ["F", "2i", 0.3655, 0.6344, 0.8408], ["F", "2i", 0.4668, 0.7481, 0.4714]], "relaxed_in": "r²SCAN", "starting_structure": "a calculated one from the Alexandria database"}, "values": {"mean_charges_e": {"Ag": 1.05, "Ca": 1.69, "F": -0.72}, "charges_of_unlike_sites_e": {"Ag1": 1.2, "Ag2": 0.86, "Ag3": 1.17}, "mean_basin_volumes_Å3": {"Ag": 17.2, "Ca": 11.2, "F": 13.5}}, "ground_state": {"method": "r²SCAN", "program": "our DFT code", "energy_above_hull_meV_per_atom": 67, "magnetic_order": "ferrimagnetic", "kind_of_order_is_decided_in_this_method": false}, "notes_on_the_results": {"notes": ["The remaining notes are on the crystal's structure and ground state.", "The crystal's relaxation began in space group C2/m with 19 atoms in the primitive cell, and didn't keep that symmetry.", "Against the structure on which the magnetic orders were first compared, the lowest one's relaxation strains the crystal by up to 9.3% and shifts atoms by up to 1.44 Å.", "Without a U, the gap in r²SCAN of a compound with moments on an open d shell can be several times too narrow."]}, "run_times": {"this_property": ["Our DFT code, r²SCAN single point with Bader charges (38 atoms, 192 k-points, spin-polarised): 4.6 min on 16 vCPUs (AMD EPYC)."]}}